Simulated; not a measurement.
{"formula": "VRh5Zn2", "space_group": "I4/mmm", "property": "orbital make-up of the electronic states", "method": {"name": "r²SCAN, with Löwdin's projections of the states", "program": "our DFT code", "known_error": "In our tests on 61 crystals, our DFT code and VASP agreed within 0.05 eV on a centre and 1 point on a share nine times in ten, but another choice of orbitals often changes a share by 10 to 60% of itself, and typically moves a centre by 0.1 eV, or by 0.3 for an early metal's d and 0.7 for a metal's p."}, "notes": ["Our DFT code projects the states on free atoms' orbitals, made orthogonal by Löwdin's method, and our own script averages over energy, so counts and shares are approximate.", "A shell's centre is the mean energy of the middle 80% of its filled states, over all its element's atoms, and its marks are the means around their 10% and 90% points. Its count includes its share of the bonds, so a formally empty shell has one too.", "In our tests against measurement (in arXiv:1505.05245 and arXiv:2007.11150), r²SCAN put the d states of Zn and Cd 1.6 to 3.2 eV too high.", "Energies are from the Fermi level, and states are counted down to −12 eV, or −17 for V 3d and Zn 3d. A shell may have gaps between its marks, so its centre is a mean and needn't be a level. Weight in a distant band can pull a mark far out, and the centre too.", "Densities of states are of both spins, and are converged to about 5%, except beside narrow peaks and in dips. Those at the Fermi level are averaged over about 0.1 eV, so beside a steep edge they take in its tail.", "The rest of the states lies in shells that aren't named, such as most elements' outer s, or in no orbital, as between the atoms. Most metals' empty p shells aren't projected on, so their neighbours' counts and shares take in part of that weight."], "structure": {"cell": {"a": 3.906, "c": 14.062}, "sites": [["V", "2a", 0, 0, 0], ["Rh", "2b", 0, 0, 0.5], ["Rh", "8g", 0, 0.5, 0.1253], ["Zn", "4e", 0, 0, 0.2499]], "relaxed_in": "r²SCAN", "starting_structure": "a calculated one from the Alexandria database"}, "values": {"filled_shells": {"V 3d": {"electrons_per_atom": 3.7, "centre_eV": -2.35, "lower_mark_eV": -4.8, "upper_mark_eV": -0.4}, "Rh 4d": {"electrons_per_atom": 8.4, "centre_eV": -2.84, "lower_mark_eV": -5.1, "upper_mark_eV": -0.8}, "Zn 3d": {"electrons_per_atom": 10.0, "centre_eV": -7.19, "lower_mark_eV": -7.6, "upper_mark_eV": -6.2}}, "states_at_the_fermi_level_per_eV_per_atom": 0.54, "mean_states_per_eV_per_atom_in_ranges_from_the_fermi_level": {"−1.5 to 0 eV": 1.03, "−0.3 to 0 eV": 0.6, "0 to 0.3 eV": 0.42, "0 to 1.5 eV": 0.85}, "shares_at_the_fermi_level_percent": {"Rh 4d": 64, "V 3d": 21, "Zn 3d": 1, "the rest": 14}, "states_at_the_fermi_level_per_eV_per_atom_of_its_element": {"V 3d": 0.92, "Rh 4d": 0.55, "Zn 3d": 0.017}}, "ground_state": {"method": "r²SCAN", "program": "our DFT code", "energy_above_hull_meV_per_atom": 33, "magnetic_order": "none"}, "notes_on_the_results": {"notes": ["Within 1.5 eV of the Fermi level the density of states, per eV and atom and averaged over about 0.1 eV, is highest (1.50) at +1.45 eV. Within 1.5 eV of the Fermi level it is lowest (0.36) at +0.25 eV."]}, "run_times": {"this_property": ["Our DFT code, r²SCAN single point with density of states (8 atoms, 10×10×10 k-mesh, 18×18×18 k-mesh for the density of states): 36 s on 16 vCPUs (AMD EPYC)."]}}